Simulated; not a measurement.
{"formula": "ZrFe2GeC", "space_group": "Cmcm", "property": "altermagnetism and spin splitting", "method": {"name": "r²SCAN", "program": "dft", "known_error": "Its classing of a given order agreed with a second analysis for all 137 antiferromagnets in our tests, so it is as sure as the calculated order and structure."}, "notes": ["The remaining notes are on the crystal's structure and ground state.", "r²SCAN puts the magnetic metals Cr, Fe and Co too low in energy beside many of their compounds, so one that has been made can seem unstable, most of all where that element is among its competing phases.", "r²SCAN can give a metal moments that are too large, or that the real one lacks, and can choose the wrong order."], "values": {"is_altermagnet": false, "largest_spin_moment_within_a_sphere_μB": 1.94, "best_other_order_less_best_altermagnet_meV_per_magnetic_atom": -95}, "structure": {"cell": {"a": 3.44, "b": 10.885, "c": 7.023}, "sites": [["Zr", "4c", 0, 0.4656, 0.25], ["Fe", "8f", 0, 0.1617, 0.0527], ["Ge", "4c", 0, 0.7408, 0.25], ["C", "4a", 0, 0, 0]], "relaxed_in": "r²SCAN", "starting_structure": "a calculated one from the Alexandria database"}, "ground_state": {"method": "r²SCAN", "program": "dft", "energy_above_hull_meV_per_atom": 131, "magnetic_order": "antiferromagnetic"}, "notes_on_the_results": {"notes": ["In the calculated order, spins are parallel out to 2.68 Å, and opposed in all of the Fe–Fe pairs at 2.77 Å and in none at 3.44 Å. The real crystal's pattern can be another.", "It isn't an altermagnet, since a translation takes one spin's atoms to the other's, which makes the two spins' bands the same at every k-point. Of the orders that were searched, the best altermagnet lies 95 meV per Fe higher. That compares the best order of each sort on the structure and k-points of the search's rougher runs, and so leaves out what each gains by relaxing."]}}